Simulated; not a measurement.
{"formula": "Sc2Se2S", "space_group": "C2/m", "property": "point defect", "of": {"defect": "Mg on Sc's site", "site": ["Sc", "2d", 0, 0.5, 0.5]}, "method": {"name": "HSE06 supercell at one k-point, with the atoms held where r²SCAN left them after a search in PBEsol, and corrected for its size", "program": "VASP 6.6.1, with our DFT code for the band gap and the permittivities, and pydefect 0.10.1 for the correction"}, "notes": ["Only the nearest neighbours are listed, so longer bonds may be left out.", "A shallow level's depth isn't the hybrid's own, since the model takes its mass and permittivity from the study in r²SCAN."], "caution": "Some of these results are doubtful; see the notes after them.", "structure": {"cell": {"a": 6.524, "b": 11.458, "c": 6.487, "beta": 107.19}, "sites": [["Sc", "2a", 0, 0, 0], ["Sc", "2d", 0, 0.5, 0.5], ["Sc", "4g", 0, 0.3376, 0], ["Se", "8j", 0.2422, 0.164, 0.252], ["S", "4i", 0.2746, 0, 0.7685]], "relaxed_in": "r²SCAN", "starting_structure": "a calculated one, made by putting other elements into a structure from the Materials Project or the Crystallography Open Database and relaxing it with the learned potential PET-OMat"}, "values": {"host_band_gap_eV": 1.53, "stable_charges": [0, -1], "transition_levels": [{"charges": "0/-1", "above_valence_band_eV": 0.01, "below_conduction_band_eV": 1.52, "kind": "shallow acceptor"}]}, "ground_state": {"method": "r²SCAN", "program": "our DFT code", "energy_above_hull_meV_per_atom": 8, "magnetic_order": "none"}, "notes_on_the_results": {"notes": ["Charges from +1 to −1 were calculated, in a supercell of 50 atoms whose images lie 10.5 Å apart. There, at one mean-value k-point, away from Γ, VASP relaxed eleven defect structures with PBEsol, and then, with r²SCAN, the best at each charge that the defect held. A relaxation stops, often at its first step in the second functional, once it is predicted to gain under 4 meV more in the first or 8 meV in the second, and that gain is counted. One that runs out of steps may have up to 50 meV left. The size correction (after Kumagai and Oba) uses a static permittivity of 21 to 25 by axis. Of three sites it is on the one that is lowest at a charge of −1, by 0.16 and 0.17 eV in PBEsol. Its other charges were started only there, and on another site its levels may differ.", "VASP then ran HSE06 on two of the defect's structures and on the perfect cell, with the atoms held. Those are the states that were stable in r²SCAN or might become so, and the hybrid hasn't tested any other charge. The valence-band top is the perfect cell's highest level, moved by r²SCAN's step from its k-point to the true top, and the gap of 1.5 eV is HSE06's by our DFT code.", "As the Fermi level rises through the gap, the defect's charge goes from 0 to −1. (0/−1) is shallow: no deeper state of its hole was found, and a hydrogen-like model with a calculated band mass of 0.46 free-electron masses binds it by roughly 0.012 eV. No positive state was found to be stable in the gap.", "Counting from the valence-band top, the study from r²SCAN's energies, in the same gap, has (0/−1) shallow, about 0.012 eV from the valence-band top by a hydrogen-like model.", "At a charge of −1, it has 2 S at 2.61 Å and 4 Se at 2.73 Å, where Sc had 2 S at 2.59 Å and 4 Se at 2.71 Å.", "In HSE06 some of the charge is in a band at a charge of 0, so that state is left out.", "These further numbers aren't settled. A state at a charge of 0 isn't counted, since some of the charge is in a band. If it is counted, then by HSE06's own states, at 0 and −1, (0/−1) lies 0.02 eV inside the valence band. The energy of so spread a hole depends on the cell. At its one k-point, the perfect crystal's highest filled level lies 0.25 eV below the valence-band top, and the hole gains up to 0.11 eV by exchange with itself.", "The remaining notes are on the crystal's structure and ground state.", "At its size, the gap in r²SCAN is typically 20 to 40% too narrow, by our tests, and can be under half the real one."], "on_the_method": {"known_error": "Only two deep acceptors' levels were checked, which were 0.06 and 0.13 eV deeper than measured."}}, "run_times": {"this_property": ["Our DFT code, r²SCAN single point (10 atoms, 36 k-points): 5 s on 4 vCPUs (AMD EPYC 9R45).", "Our DFT code, HSE06 single point with band energies (10 atoms, 80 k-points, bands at 2 k-points): 2.6 min on 16 vCPUs (Intel Xeon).", "Our DFT code, r²SCAN single point with band energies (10 atoms, 100 k-points, bands at 4 k-points): 13 s on 4 vCPUs (Intel Xeon 6975P-C).", "Our DFT code, r²SCAN DFPT Γ-point phonons, permittivity and Born charges with their ground state (10 atoms, 80 k-points, further k-points of its own for the field's response): 3.5 min on 4 vCPUs (Intel Xeon Gold 6455B).", "pydefect, finite-size charge corrections, 12 runs: 2 to 4 s each on 4 vCPUs, summing to 46 s.", "Its runs, timed or not, include those on the perfect crystal, and the semilocal search for the defect's structures."]}}